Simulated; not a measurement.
{"formula": "Ti3V2Ga6", "space_group": "Pmmn", "property": "electric field gradients and quadrupole couplings", "method": {"name": "r²SCAN", "program": "dft", "known_error": "In our tests on 74 crystals, none a known magnet or with a U, 83 quadrupole couplings lay typically 10% from the measured ones, but small ones can be far off, and in four salts with nearly degenerate d orbitals Fe's Mössbauer splittings were mostly 1.6 to 3 times too large."}, "notes": ["The gradients are for atoms at rest. Vzz is the tensor's principal value of largest size. A coupling is the size of eQVzz/h, for the isotope's tabulated quadrupole moment Q (Stone, IAEA, INDC(NDS)-0833, 2021). A site's number counts its element's sites in the structure's order.", "The gradients are those of the magnetic state, whose order, uneven filling of the orbitals or slight distortion can give a site a gradient or an asymmetry that the structure's symmetry forbids. Where it makes a site's atoms differ, the largest is given. An NQR line leaves out the hyperfine field of that order, which would split it."], "caution": "Some of these results are doubtful; see the notes after them.", "values": {"sites": {"Ti1": {"Vzz_1e21_V_per_m2": 1.18, "asymmetry": 0.14, "isotope": "49Ti", "quadrupole_coupling_size_MHz": 7.03, "highest_NQR_line_MHz": 1.5}, "Ti2": {"Vzz_1e21_V_per_m2": 3.13, "asymmetry": 0.25, "isotope": "49Ti", "quadrupole_coupling_size_MHz": 18.7, "highest_NQR_line_MHz": 3.99}, "V": {"Vzz_1e21_V_per_m2": 4.69, "asymmetry": 0.71, "isotope": "51V", "quadrupole_coupling_size_MHz": 5.9, "highest_NQR_line_MHz": 1.2}, "Ga1": {"Vzz_1e21_V_per_m2": 11.5, "asymmetry": 0.93, "Vzz_axis": "along a", "isotope": "69Ga", "quadrupole_coupling_size_MHz": 47.5, "highest_NQR_line_MHz": 27.0}, "Ga2": {"Vzz_1e21_V_per_m2": 12.7, "asymmetry": 0.8, "Vzz_axis": "along c", "isotope": "69Ga", "quadrupole_coupling_size_MHz": 52.4, "highest_NQR_line_MHz": 28.8}, "Ga3": {"Vzz_1e21_V_per_m2": 11.0, "asymmetry": 0.28, "Vzz_axis": "at 84° to its shortest bond (to V)", "isotope": "69Ga", "quadrupole_coupling_size_MHz": 45.6, "highest_NQR_line_MHz": 23.1}, "Ga4": {"Vzz_1e21_V_per_m2": -3.55, "asymmetry": 0.51, "Vzz_axis": "along b", "isotope": "69Ga", "quadrupole_coupling_size_MHz": 14.7, "highest_NQR_line_MHz": 7.65}}}, "structure": {"origin_choice": 2, "cell": {"a": 5.253, "b": 8.602, "c": 7.526}, "sites": [["Ti", "2a", 0.25, 0.25, 0.2084], ["Ti", "4e", 0.25, 0.5238, 0.653], ["V", "4c", 0, 0, 0], ["Ga", "2a", 0.25, 0.25, 0.8591], ["Ga", "2b", 0.25, 0.75, 0.9173], ["Ga", "4e", 0.25, 0.5503, 0.2863], ["Ga", "4f", 0.008, 0.25, 0.5245]], "relaxed_in": "r²SCAN", "starting_structure": "a guess, made by putting other elements into another crystal's structure, and relaxing or resizing it with learned potentials"}, "ground_state": {"method": "r²SCAN", "program": "dft", "energy_above_hull_meV_per_atom": 3, "magnetic_order": "antiferromagnetic"}, "notes_on_the_results": {"notes": ["By Löwdin's projections, Ga1's p orbital along the axis of Vzz holds 0.60 electrons, and the two across it 0.88 each on average; Ga2's p orbital along the axis of Vzz holds 0.68 electrons, and the two across it 0.94 each on average; Ga3's p orbital along the axis of Vzz holds 0.65 electrons, and the two across it 0.88 each on average. These counts move charge from anions to cations, so they compare only between sites with like neighbours, and to about 0.03 electron. In our tests such counts followed large changes of a gradient, but not always those of about 10%.", "At Ti1, Ti2 and V, a coarser mesh of k-points may change the gradient by up to a quarter, or by 0.04 × 10²¹ V/m² where it is small.", "Where the asymmetry is near 1, Vzz's sign and axis say little.", "The remaining notes are on the crystal's structure and ground state.", "Only some starts reach its moments, and DFT often gives such a metal moments that the real one lacks, so this one's may not be real."]}, "run_times": {"this_property": ["r²SCAN single point with electric field gradients, 2 runs (22 atoms, spin-polarised): 84 s (280 k-points) and 4.0 min (540 k-points) on 16 vCPUs.", "r²SCAN single point (22 atoms, 280 k-points, spin-polarised): 3.9 min on 16 vCPUs (Intel Xeon).", "Together these used 2.5 vCPU-hours."]}}